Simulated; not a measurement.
{"material": "amorphous Ge₀.₅Ta₀.₅O₁.₉₃N₀.₂₁ on GaN", "family": "amorphous insulators on GaN and silicon carbide", "design": {"channel": "GaN", "host": "Ta", "guest": "Ge", "share": 0.5, "nitrogen": 0.1}, "what": "one cell of amorphous Ge₀.₅Ta₀.₅O₁.₉₃N₀.₂₁", "formula": "Ta17Ge17N7O66", "method": "Quenched from the melt with the learned potential PET-MAD, which also gave the vibrations, and relaxed with its cell in r²SCAN (our DFT code). The gap with vibrations is from one snapshot, so its difference from the gap at rest is noisy. A gap is at Γ. It passes over one filled level for every 20 anions, and up to as many empty ones that are spread over fewer than ten atoms. The optical permittivity is from r²SCAN in VASP.", "check_against_measurements": {"summary": "Barriers for holes were compared with 18 photoemission values from three groups, mostly of simple oxides on GaN. A change of insulator within one group's values was 0.63 eV off, against 1.03 eV for predicting no change, but among the metal oxides alone it was hardly better than predicting no change. Barriers for electrons failed the same check (1.6 eV off, no better than no change), and oxynitrides, the interface's own dipole and the other properties are unchecked.", "properties": {"barrier for holes": {"bar": "missed, with an error in a change of 0.63 eV, where 0.5 was allowed and predicting no change gives 1.03", "least_change_taken_as_resolved": "0.65 eV"}}, "failed": {"barrier for electrons": "an error in a change of 1.63 eV, against a bar of 0.50 and 1.60 for predicting no change"}}, "known_limit": "Against 12 measured cases on GaN and SiC, ten of this method's conduction edges were within about 0.8 eV, as often high as low. MgO's was about 3 eV too low, and that of an oxide of Al and Ti 1.5 eV too high. So a change in the barrier for electrons between insulators was no better than predicting none.", "caveats": ["By our own rule, a cell is partly crystallised if its cations' strongest Bragg peak is over half a perfect crystal's. Glassy ones have 0.15 to 0.4 of it, and some lie between.", "The hybrid's gaps of these glasses can miss those of real films by about 2 eV either way. Silica's is 9.9 eV against a measured 8.9 (Afanas'ev and Stesmans, 2000), and MgO's barriers on GaN are 2.3 eV for holes and 0.1 for electrons, against a measured 1.2 and 2.8 (Supardan and colleagues, 2019)."], "quench_ps": 14.7, "partly_crystallised": false, "density_g_cm3": 5.305, "optical_permittivity_zz": 3.4, "gap_ev": {"r2scan": 3.506, "hse06": 4.468, "dielectric_dependent_pbe0": 5.616, "dielectric_dependent_pbe0_with_vibrations": 5.368}, "cations": {"Ge": {"anions_around": 4.0, "median_bond_angstrom": 1.755}, "Ta": {"anions_around": 5.529, "median_bond_angstrom": 1.951}}, "largest_force_left_ev_angstrom": 0.042, "structure_from_learned_potential": {"lattice_angstrom": [[12.008, 0.0, 0.0], [0.0, 12.008, 0.0], [0.0, 0.0, 12.008]], "sites_fractional": [["Ta", 0.9996, 0.1656, 0.7199], ["Ta", 0.0182, 0.461, 0.3453], ["Ge", 0.069, 0.4522, 0.8395], ["O", 0.1947, 0.1777, 0.3384], ["O", 0.7222, 0.2176, 0.8792], ["Ta", 0.3723, 0.6879, 0.8841], ["O", 0.1209, 0.9993, 0.4721], ["Ta", 0.396, 0.5557, 0.598], ["N", 0.3689, 0.5823, 0.2819], ["O", 0.7239, 0.0533, 0.0417], ["O", 0.7119, 0.0152, 0.3058], ["O", 0.9259, 0.0338, 0.7101], ["O", 0.1305, 0.8955, 0.9482], ["O", 0.858, 0.2553, 0.6931], ["N", 0.6157, 0.3844, 0.3414], ["O", 0.4285, 0.466, 0.4691], ["O", 0.2965, 0.0847, 0.5786], ["O", 0.7613, 0.5148, 0.457], ["O", 0.2403, 0.524, 0.6082], ["Ta", 0.226, 0.2674, 0.2064], ["O", 0.9905, 0.8371, 0.3473], ["Ge", 0.437, 0.1678, 0.8642], ["O", 0.39, 0.6866, 0.5049], ["N", 0.9548, 0.0841, 0.3142], ["O", 0.224, 0.7204, 0.8487], ["O", 0.8111, 0.5754, 0.6725], ["Ta", 0.712, 0.2266, 0.7264], ["Ta", 0.7021, 0.4891, 0.6001], ["O", 0.0805, 0.3658, 0.7185], ["Ge", 0.6459, 0.4954, 0.0926], ["Ge", 0.0855, 0.7355, 0.3028], ["O", 0.5127, 0.5103, 0.1579], ["O", 0.7338, 0.5426, 0.2013], ["O", 0.423, 0.4231, 0.6934], ["O", 0.6565, 0.5858, 0.9789], ["O", 0.1324, 0.3866, 0.273], ["Ge", 0.7456, 0.4574, 0.3195], ["O", 0.3801, 0.571, 0.9892], ["O", 0.504, 0.7681, 0.9009], ["Ta", 0.8897, 0.6831, 0.7622], ["Ge", 0.9956, 0.9659, 0.4113], ["O", 0.498, 0.0074, 0.2082], ["O", 0.5598, 0.7289, 0.1045], ["O", 0.6601, 0.3215, 0.5745], ["Ge", 0.4271, 0.0725, 0.0997], ["Ge", 0.0005, 0.2625, 0.0047], ["O", 0.2109, 0.4742, 0.8699], ["Ge", 0.8174, 0.9465, 0.0249], ["O", 0.7777, 0.2155, 0.4249], ["N", 0.0215, 0.6044, 0.3005], ["Ge", 0.3345, 0.7013, 0.3699], ["O", 0.0067, 0.4032, 0.9623], ["O", 0.8723, 0.9509, 0.8905], ["O", 0.8198, 0.811, 0.6819], ["O", 0.8783, 0.3978, 0.3044], ["Ta", 0.0075, 0.0879, 0.1648], ["Ta", 0.6542, 0.746, 0.9624], ["O", 0.3336, 0.1686, 0.1509], ["O", 0.151, 0.1216, 0.7533], ["O", 0.4899, 0.4069, 0.9188], ["N", 0.1053, 0.2173, 0.1045], ["O", 0.7476, 0.825, 0.0609], ["O", 0.9972, 0.5708, 0.8047], ["Ta", 0.666, 0.1992, 0.0383], ["O", 0.2767, 0.3819, 0.0881], ["Ta", 0.2109, 0.8842, 0.081], ["Ge", 0.15, 0.4104, 0.5919], ["N", 0.537, 0.1539, 0.4173], ["O", 0.3277, 0.2642, 0.8858], ["O", 0.5299, 0.2334, 0.7656], ["O", 0.0144, 0.7872, 0.7652], ["O", 0.5748, 0.5659, 0.6039], ["Ta", 0.1804, 0.1509, 0.4924], ["O", 0.1984, 0.7421, 0.3971], ["Ge", 0.5265, 0.3843, 0.7816], ["Ge", 0.5842, 0.0902, 0.2926], ["O", 0.3385, 0.9719, 0.0441], ["Ge", 0.1393, 0.8325, 0.8149], ["N", 0.5123, 0.1451, 0.9924], ["Ge", 0.8153, 0.0829, 0.3825], ["O", 0.3929, 0.7872, 0.261], ["O", 0.6777, 0.8727, 0.8483], ["O", 0.1408, 0.7759, 0.1721], ["O", 0.6799, 0.3601, 0.0525], ["Ta", 0.7867, 0.9421, 0.7581], ["O", 0.1424, 0.9991, 0.1674], ["O", 0.225, 0.3019, 0.5355], ["Ta", 0.4236, 0.6745, 0.1492], ["O", 0.8685, 0.9886, 0.4845], ["O", 0.4072, 0.6337, 0.7448], ["O", 0.0436, 0.4525, 0.5026], ["O", 0.669, 0.4067, 0.7541], ["O", 0.9879, 0.1994, 0.8746], ["O", 0.0438, 0.1862, 0.5634], ["O", 0.3239, 0.7576, 0.0501], ["Ge", 0.6348, 0.2621, 0.4347], ["O", 0.6269, 0.1912, 0.1881], ["O", 0.8013, 0.6983, 0.8819], ["Ge", 0.2643, 0.0421, 0.7142], ["O", 0.2201, 0.9037, 0.7184], ["O", 0.3613, 0.3346, 0.2855], ["O", 0.7041, 0.0713, 0.6998], ["Ta", 0.3286, 0.4103, 0.9515], ["O", 0.9362, 0.9625, 0.1034], ["O", 0.8959, 0.1933, 0.0854], ["Ta", 0.4562, 0.4456, 0.3157], ["O", 0.3814, 0.0503, 0.8008]]}, "structure_after_r2scan": {"lattice_angstrom": [[11.889, -0.217, 0.201], [-0.217, 12.264, 0.372], [0.201, 0.372, 11.749]], "sites_fractional": [["Ta", 0.0072, 0.1825, 0.7199], ["Ta", 0.0106, 0.4536, 0.3424], ["Ge", 0.0736, 0.4525, 0.8302], ["O", 0.1773, 0.1732, 0.3391], ["O", 0.7184, 0.2156, 0.8768], ["Ta", 0.3776, 0.6888, 0.8688], ["O", 0.1027, 0.0046, 0.5024], ["Ta", 0.4059, 0.5528, 0.5905], ["N", 0.377, 0.5782, 0.2816], ["O", 0.7172, 0.0512, 0.0508], ["O", 0.6888, 0.009, 0.3381], ["O", 0.9467, 0.0461, 0.703], ["O", 0.1545, 0.8812, 0.9791], ["O", 0.8672, 0.2647, 0.6956], ["N", 0.6182, 0.386, 0.3345], ["O", 0.432, 0.4576, 0.4675], ["O", 0.3027, 0.0823, 0.5687], ["O", 0.7697, 0.5213, 0.4388], ["O", 0.2476, 0.5168, 0.5982], ["Ta", 0.2173, 0.2705, 0.2051], ["O", 0.9866, 0.8174, 0.4084], ["Ge", 0.4411, 0.1701, 0.8747], ["O", 0.3998, 0.6818, 0.4888], ["N", 0.9414, 0.0479, 0.3269], ["O", 0.2414, 0.7384, 0.82], ["O", 0.8185, 0.5921, 0.6577], ["Ta", 0.7168, 0.2278, 0.7218], ["Ta", 0.7155, 0.4989, 0.5921], ["O", 0.0855, 0.3617, 0.7167], ["Ge", 0.6414, 0.4959, 0.0753], ["Ge", 0.0686, 0.7256, 0.3337], ["O", 0.5074, 0.5014, 0.1495], ["O", 0.735, 0.5459, 0.1766], ["O", 0.4254, 0.4234, 0.6989], ["O", 0.6385, 0.5919, 0.9605], ["O", 0.1279, 0.3908, 0.2625], ["Ge", 0.7476, 0.465, 0.3037], ["O", 0.38, 0.5684, 0.9837], ["O", 0.506, 0.7741, 0.8858], ["Ta", 0.9031, 0.6874, 0.7592], ["Ge", 0.9812, 0.9521, 0.4474], ["O", 0.4715, 0.0264, 0.244], ["O", 0.5537, 0.7241, 0.0987], ["O", 0.6756, 0.3293, 0.5705], ["Ge", 0.4233, 0.0813, 0.1149], ["Ge", 0.9847, 0.2584, 0.0096], ["O", 0.2178, 0.48, 0.8521], ["Ge", 0.8136, 0.9587, 0.0172], ["O", 0.7819, 0.2069, 0.4266], ["N", 0.0027, 0.5991, 0.3113], ["Ge", 0.3248, 0.6889, 0.3619], ["O", 0.0134, 0.3961, 0.9588], ["O", 0.8637, 0.9685, 0.8767], ["O", 0.8604, 0.8178, 0.6725], ["O", 0.8721, 0.3934, 0.2928], ["Ta", 0.0305, 0.058, 0.1846], ["Ta", 0.6589, 0.7508, 0.9447], ["O", 0.314, 0.17, 0.1436], ["O", 0.1666, 0.1541, 0.7223], ["O", 0.4935, 0.4109, 0.917], ["N", 0.0763, 0.2063, 0.121], ["O", 0.7477, 0.8289, 0.0441], ["O", 0.0035, 0.5656, 0.7855], ["Ta", 0.6889, 0.2075, 0.049], ["O", 0.2648, 0.3782, 0.0756], ["Ta", 0.2375, 0.8584, 0.1136], ["Ge", 0.1581, 0.4029, 0.5818], ["N", 0.5326, 0.168, 0.4371], ["O", 0.33, 0.2649, 0.8852], ["O", 0.5338, 0.2388, 0.7645], ["O", 0.0176, 0.7816, 0.8167], ["O", 0.583, 0.5647, 0.5899], ["Ta", 0.1757, 0.1527, 0.4999], ["O", 0.1905, 0.7109, 0.4156], ["Ge", 0.5361, 0.385, 0.7792], ["Ge", 0.5735, 0.0977, 0.3162], ["O", 0.3517, 0.9655, 0.0704], ["Ge", 0.1461, 0.8403, 0.8406], ["N", 0.5147, 0.1499, 0.0035], ["Ge", 0.8039, 0.0714, 0.3989], ["O", 0.3502, 0.7765, 0.2316], ["O", 0.6916, 0.8625, 0.8171], ["O", 0.122, 0.7754, 0.1989], ["O", 0.6705, 0.365, 0.0436], ["Ta", 0.8068, 0.9497, 0.7303], ["O", 0.1581, 0.9809, 0.1953], ["O", 0.2351, 0.3012, 0.5258], ["Ta", 0.4192, 0.6531, 0.1291], ["O", 0.8472, 0.9809, 0.5184], ["O", 0.4163, 0.629, 0.7337], ["O", 0.0456, 0.4408, 0.4989], ["O", 0.6793, 0.4127, 0.7484], ["O", 0.9954, 0.1912, 0.8826], ["O", 0.0372, 0.2061, 0.5533], ["O", 0.3187, 0.7436, 0.032], ["Ge", 0.643, 0.2668, 0.4377], ["O", 0.6326, 0.1882, 0.1995], ["O", 0.8019, 0.6922, 0.8751], ["Ge", 0.2701, 0.0564, 0.7138], ["O", 0.1921, 0.9346, 0.7334], ["O", 0.3521, 0.3312, 0.2833], ["O", 0.7157, 0.079, 0.6909], ["Ta", 0.3299, 0.4084, 0.9358], ["O", 0.939, 0.9835, 0.0885], ["O", 0.8492, 0.2336, 0.0686], ["Ta", 0.4565, 0.4364, 0.3134], ["O", 0.379, 0.0594, 0.8091]]}, "run_times": ["r²SCAN and HSE06 on the channel's crystal in our DFT code (4 atoms): 11 s on 16 vCPUs (Intel Xeon).", "melt, quench and vibrations of the glass with PET-MAD, 6 runs (107 atoms): 2,530 to 3,588 s each on 4 vCPUs (AMD EPYC).", "r²SCAN relaxation of the glass in our DFT code, 6 runs (107 atoms): 284 to 947 s each on 16 vCPUs (AMD EPYC, Intel Xeon).", "levels of the glass in our DFT code, once with HSE06 and twice with dielectric-dependent PBE0, 6 runs (107 atoms): 314 to 461 s each on 16 vCPUs (AMD EPYC, Intel Xeon).", "melt and quench of the insulator on the channel with PET-MAD, 10 runs (290 atoms): 833 to 2,041 s each on 16 vCPUs (AMD EPYC, Intel Xeon).", "r²SCAN relaxation of the stack in our DFT code, 10 runs (380 atoms): 496 to 804 s each on 16 vCPUs (AMD EPYC, Intel Xeon)."]}